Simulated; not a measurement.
{"formula": "Rb2PbCeSe4", "space_group": "P2/m", "property": "electric field gradients and quadrupole couplings", "method": {"name": "r²SCAN+rVV10", "program": "dft", "known_error": "In our tests on 74 crystals, 83 quadrupole couplings of various elements lay typically 10% from the measured ones, and within 25% four times in five, though small ones can be far off."}, "notes": ["The gradients are for atoms at rest. Vzz is the tensor's principal value of largest size. A coupling is the size of eQVzz/h, for the isotope's tabulated quadrupole moment Q (Stone, IAEA, INDC(NDS)-0833, 2021). A site's number counts its element's sites in the structure's order.", "Spin–orbit coupling is left out, which can move the gradients at and beside Pb and Ce. In our tests it moved some heavy elements' by next to nothing, and Bi's in Bi₂Se₃ by over half.", "We haven't compared a gradient at Pb with measurement, so the known error doesn't cover it.", "The remaining notes are on the crystal's structure and ground state.", "r²SCAN leaves the 4f electron of trivalent Ce at the Fermi level, which can make an insulator a metal. A partly filled 4f shell has several states in r²SCAN, and a calculation can end in one that is up to 0.1 eV per atom above the lowest.", "Without spin–orbit coupling, the gap in r²SCAN+rVV10 of a compound of Pb, Bi or Po can be far wider than the real one, as it is in PbTe and Bi₂Te₃.", "With spin–orbit coupling a gap in r²SCAN+rVV10 is usually too narrow, so it needn't be nearer the real one than the gap without."], "caution": "Some of these results are doubtful; see the notes after them.", "structure": {"cell": {"a": 7.585, "b": 4.357, "c": 8.196, "beta": 107.46}, "sites": [["Rb", "1a", 0, 0, 0], ["Rb", "1e", 0.5, 0.5, 0], ["Pb", "1f", 0, 0.5, 0.5], ["Ce", "1g", 0.5, 0, 0.5], ["Se", "2m", 0.2569, 0, 0.703], ["Se", "2n", 0.2826, 0.5, 0.3013]], "relaxed_in": "r²SCAN+rVV10", "starting_structure": "a calculated one from the Alexandria database"}, "values": {"sites": {"Rb1": {"Vzz_1e21_V_per_m2": -3.61, "asymmetry": 0.4, "Vzz_axis": "at 45° to its shortest bond (to Se)", "isotope": "87Rb", "quadrupole_coupling_size_MHz": 11.6, "highest_NQR_line_MHz": 5.97}, "Rb2": {"Vzz_1e21_V_per_m2": -4.89, "asymmetry": 0.31, "Vzz_axis": "at 43° to its shortest bond (to Se)", "isotope": "87Rb", "quadrupole_coupling_size_MHz": 15.8, "highest_NQR_line_MHz": 8.02}, "Pb": {"Vzz_1e21_V_per_m2": 3.78, "asymmetry": 0.16}, "Ce": {"Vzz_1e21_V_per_m2": null}, "Se1": {"Vzz_1e21_V_per_m2": -5.96, "asymmetry": 0.25}, "Se2": {"Vzz_1e21_V_per_m2": 4.5, "asymmetry": 0.16}}}, "ground_state": {"method": "r²SCAN+rVV10", "program": "dft", "energy_above_hull_meV_per_atom": 6, "magnetic_order": "none"}, "notes_on_the_results": {"notes": ["In 10²¹ V/m², Vzz comes out as +8.53 (asymmetry 0.87) at Ce. That isn't given as a value, since the f shell may be partly filled, and this calculation can't be relied on for which of its orbitals are filled.", "Where the asymmetry is near 1, Vzz's sign and axis say little.", "The remaining notes are on the crystal's structure and ground state.", "Its Ce comes out tetravalent, with no moment, which is doubtful in a compound without N, O, F or Cl: in our tests Ce was trivalent in all 30 such compounds that had a gap and a measured structure, though most of their formulas ask for that. So the real crystal, if it exists, may have moments on Ce, and then a narrower gap or none, whatever the method's usual error."]}, "run_times": {"this_property": ["r²SCAN+rVV10 single point with electric field gradients (8 atoms, 144 k-points): 65 s on 4 vCPUs (Intel Xeon)."]}}